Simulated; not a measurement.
{"formula": "Rb3Fe2S4", "space_group": "Pnma", "property": "electric field gradients and quadrupole couplings", "method": {"name": "r²SCAN+rVV10", "program": "dft", "known_error": "In our tests on 74 crystals, none a known magnet or with a U, 83 quadrupole couplings lay typically 10% from the measured ones, but small ones can be far off, and in four salts with nearly degenerate d orbitals Fe's Mössbauer splittings were mostly 1.6 to 3 times too large."}, "notes": ["The gradients are for atoms at rest. Vzz is the tensor's principal value of largest size. A coupling is the size of eQVzz/h, for the isotope's tabulated quadrupole moment Q (Stone, IAEA, INDC(NDS)-0833, 2021). A site's number counts its element's sites in the structure's order.", "The gradients are those of the magnetic state, whose order, uneven filling of the orbitals or slight distortion can give a site a gradient or an asymmetry that the structure's symmetry forbids. Where it makes a site's atoms differ, the largest is given. An NQR line leaves out the hyperfine field of that order, which would split it.", "The remaining notes are on the crystal's structure and ground state.", "Without a U, the gap in r²SCAN+rVV10 of a compound with moments on an open d shell can be several times too narrow.", "r²SCAN+rVV10 can choose the wrong magnetic order, or give one to a crystal that really has none."], "caution": "Some of these results are doubtful; see the notes after them.", "structure": {"cell": {"a": 7.357, "b": 10.992, "c": 11.912}, "sites": [["Rb", "4c", 0.0815, 0.25, 0.2291], ["Rb", "8d", 0.0666, 0.0707, 0.8624], ["Fe", "8d", 0.0517, 0.1234, 0.5309], ["S", "4c", 0.2811, 0.25, 0.4698], ["S", "4c", 0.4148, 0.25, 0.8449], ["S", "8d", 0.1488, 0.555, 0.6076]], "relaxed_in": "r²SCAN+rVV10", "starting_structure": "a calculated one from the Materials Project"}, "values": {"sites": {"Rb1": {"Vzz_1e21_V_per_m2": -4.32, "asymmetry": 0.03, "Vzz_axis": "at 31° to its shortest bond (to S)", "isotope": "87Rb", "quadrupole_coupling_size_MHz": 14.0, "highest_NQR_line_MHz": 6.98}, "Rb2": {"Vzz_1e21_V_per_m2": 2.83, "asymmetry": 0.98, "isotope": "87Rb", "quadrupole_coupling_size_MHz": 9.14, "highest_NQR_line_MHz": 5.25}, "Fe": {"Vzz_1e21_V_per_m2": 8.58, "asymmetry": 0.27}, "S1": {"Vzz_1e21_V_per_m2": -5.05, "asymmetry": 0.11, "isotope": "33S", "quadrupole_coupling_size_MHz": 8.47, "highest_NQR_line_MHz": 4.24}, "S2": {"Vzz_1e21_V_per_m2": -4.66, "asymmetry": 0.05, "isotope": "33S", "quadrupole_coupling_size_MHz": 7.82, "highest_NQR_line_MHz": 3.91}, "S3": {"Vzz_1e21_V_per_m2": -1.99, "asymmetry": 0.35, "isotope": "33S", "quadrupole_coupling_size_MHz": 3.35, "highest_NQR_line_MHz": 1.71}}}, "ground_state": {"method": "r²SCAN+rVV10", "program": "dft", "energy_above_hull_meV_per_atom": 0, "magnetic_order": "antiferromagnetic"}, "notes_on_the_results": {"notes": ["Where the asymmetry is near 1, Vzz's sign and axis say little."]}, "run_times": {"this_property": ["r²SCAN+rVV10 single point with electric field gradients (36 atoms, 54 k-points, spin-polarised): 1.7 min on 16 vCPUs (AMD EPYC)."]}}